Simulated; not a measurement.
{"formula": "Mn2Si2O7", "space_group": "Cmcm", "property": "Bader charges", "method": {"name": "r²SCAN+U (U = 1.7 eV on Mn), with Bader's analysis of the density", "program": "our DFT code", "known_error": "In our tests on over 100 crystals, our DFT code's and VASP's mean charges of an element differed by 0.01 e in the median, and by about 0.3 e at most, in perchlorates, where our DFT code's match a calculation with all the electrons."}, "notes": ["Sites are numbered by element in the order of the structure's list, and are given only where an element's atoms differ by 0.05 e or more.", "A Bader charge is not an oxidation state: in a salt it's usually smaller, and in an alloy it also counts how the atoms share the space.", "Our own script averages the atoms' charges, and gives any maximum of the density on a bond between two like atoms of a non-metal or metalloid to those atoms.", "The remaining notes are on the crystal's structure and ground state.", "In our tests on oxides, the gap in r²SCAN with a U missed measured ones by 0.5 eV on average, and was about as often too wide as too narrow.", "r²SCAN+U can choose the wrong magnetic order, or give one to a crystal that really has none."], "structure": {"cell": {"a": 5.272, "b": 8.201, "c": 12.307}, "sites": [["Mn", "4a", 0, 0, 0], ["Mn", "4c", 0, 0.0312, 0.25], ["Si", "8f", 0, 0.3393, 0.6321], ["O", "4c", 0, 0.7619, 0.25], ["O", "8f", 0, 0.2177, 0.5332], ["O", "16h", 0.245, 0.0462, 0.1356]], "relaxed_in": "r²SCAN+U (U = 1.7 eV on Mn)", "starting_structure": "a calculated one from the Alexandria database"}, "values": {"mean_charges_e": {"Mn": 1.91, "Si": 3.32, "O": -1.49}, "charges_of_unlike_sites_e": {"Mn1": 1.94, "Mn2": 1.88, "O1": -1.68, "O2": -1.46, "O3": -1.46}, "mean_basin_volumes_Å3": {"Mn": 9.0, "Si": 2.8, "O": 15.3}}, "ground_state": {"method": "r²SCAN+U", "program": "our DFT code", "energy_above_hull_meV_per_atom": 92, "magnetic_order": "antiferromagnetic"}, "run_times": {"this_property": ["Our DFT code, r²SCAN+U single point with Bader charges (44 atoms, 90 k-points, spin-polarised): 64 s on 16 vCPUs (AMD EPYC)."]}}